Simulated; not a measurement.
{"formula": "Ba2HoNbO6", "space_group": "Fm-3m", "property": "orbital make-up of the electronic states", "method": {"name": "r²SCAN, with Löwdin's projections of the states", "program": "our DFT code", "known_error": "In our tests on 61 crystals, our DFT code and VASP agreed within 0.05 eV on a centre and 1 point on a share nine times in ten, but another choice of orbitals often changes a share by 10 to 60% of itself, and typically moves a centre by 0.1 eV, or by 0.3 for an early metal's d and 0.7 for a metal's p."}, "notes": ["Our DFT code projects the states on free atoms' orbitals, made orthogonal by Löwdin's method, and our own script averages over energy, so counts and shares are approximate.", "A shell's centre is the mean energy of the middle 80% of its filled states, over all its element's atoms, and its marks are the means around their 10% and 90% points. Its count includes its share of the bonds, so a formally empty shell has one too.", "What a shell has below the lowest energy that is counted, as in the 2s bands of N, O and F, is left out, so its count can be short.", "Energies are from the valence-band top, and states are counted down to −12 eV, or −17 for Ba 5p. A shell may have gaps between its marks, so its centre is a mean and needn't be a level. Weight in a distant band can pull a mark far out, and the centre too.", "The shares of the highest filled and the lowest empty state are means over any states that are degenerate with them. Those within 0.3 eV can differ, since a flatter band nearby can outweigh that state.", "The rest of the states lies in shells that aren't named, such as most elements' outer s, or in no orbital, as between the atoms. Most metals' empty p shells aren't projected on, so their neighbours' counts and shares take in part of that weight.", "The empty d shell of Ba is projected on for the shares, and not for the counts.", "The d shells of Ba and Ho are wide enough to take in part of the neighbours' states, so their weight in the filled states can be too high.", "These states are calculated without spin–orbit coupling, which would split Ba 5p.", "The remaining notes are on the crystal's structure and ground state.", "Ho is calculated as trivalent, with its 4f electrons held in the core, so their moment and levels are left out. Its PAW file is pslibrary's, regenerated with an added f projector that was set by agreement with VASP.", "The gap in r²SCAN is usually too narrow, but the 4f levels that are left out, above all Pr's and Tb's, can really lie inside a wide gap, and make the real one narrower still."], "structure": {"cell": {"a": 8.438}, "sites": [["Ba", "8c", 0.25, 0.25, 0.25], ["Ho", "4a", 0, 0, 0], ["Nb", "4b", 0.5, 0.5, 0.5], ["O", "24e", 0.2634, 0, 0]], "relaxed_in": "r²SCAN", "starting_structure": "a calculated one from the Materials Project"}, "values": {"filled_shells": {"Ba 5p": {"electrons_per_atom": 5.9, "centre_eV": -10.77, "lower_mark_eV": -11.0, "upper_mark_eV": -10.1}, "Ho 5d": {"electrons_per_atom": 1.4, "centre_eV": -2.4, "lower_mark_eV": -5.8, "upper_mark_eV": -1.0}, "Nb 4d": {"electrons_per_atom": 2.6, "centre_eV": -3.21, "lower_mark_eV": -3.9, "upper_mark_eV": -2.6}, "O 2p": {"electrons_per_atom": 5.1, "centre_eV": -1.67, "lower_mark_eV": -3.5, "upper_mark_eV": -0.4}}, "shares_within_0.3_eV_of_the_valence_band_top_percent": {"O 2p": 97, "Ba 5d": 2, "the rest": 1}, "shares_within_0.3_eV_of_the_conduction_band_bottom_percent": {"Nb 4d": 61, "Ho 5d": 20, "O 2p": 9, "Ba 5d": 8, "the rest": 2}, "shares_of_the_highest_filled_state_percent": {"O 2p": 99, "the rest": 1}, "shares_of_the_lowest_empty_state_percent": {"Nb 4d": 55, "Ho 5d": 25, "Ba 5d": 9, "O 2p": 9, "the rest": 2}}, "ground_state": {"method": "r²SCAN", "program": "our DFT code", "energy_above_hull_meV_per_atom": 0, "magnetic_order_without_4f_moments": "none"}, "notes_on_the_results": {"notes": ["The highest energy at which Ba 5p holds most of the states is −10.56 eV, and the next band begins 6.40 eV above that."]}, "run_times": {"this_property": ["Our DFT code, r²SCAN single point with density of states, 2 runs (10 atoms, 5×5×5 k-mesh, 12×12×12 k-mesh for the density of states): 5 to 6 s each on 16 vCPUs (Intel Xeon).", "Of these, the runs added for the analysis of the shells used 80 vCPU-seconds.", "Of these, the runs added for the analysis of the band edges used 96 vCPU-seconds."]}}